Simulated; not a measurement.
{"formula": "In6S7", "space_group": "P2_1/m", "property": "point defect", "of": {"defect": "N on S's site", "site": ["S", "2e", 0.5583, 0.25, 0.5898]}, "method": {"name": "r²SCAN supercell at one k-point, searched from several starting structures in PBEsol, corrected for its size, and set against HSE06's band edges", "program": "VASP 6.6.1, with our DFT code for the band edges and the permittivity, and pydefect 0.10.1 for the correction", "known_error": "Twenty-four acceptors' levels were 0.26 eV from measured ones on average, and mostly too deep; formation energies were 0.5 eV off for Schottky and Frenkel pairs, nearly all in halides, and a like calculation of neutral oxygen vacancies was 0.8 eV off."}, "notes": ["N₂ is taken as no richer than at 1000 K and 1 bar, and all else is at 0 K.", "Only the nearest neighbours are listed, so longer bonds may be left out."], "caution": "The crystal's structure or ground state is in some doubt; see the notes after the results.", "structure": {"cell": {"a": 9.168, "b": 3.906, "c": 17.39, "beta": 101.98}, "sites": [["In", "2e", 0.0239, 0.25, 0.1035], ["In", "2e", 0.0711, 0.25, 0.6238], ["In", "2e", 0.327, 0.25, 0.9689], ["In", "2e", 0.4719, 0.25, 0.7768], ["In", "2e", 0.6442, 0.25, 0.4531], ["In", "2e", 0.8172, 0.25, 0.6875], ["S", "2e", 0.1163, 0.25, 0.8485], ["S", "2e", 0.1671, 0.25, 0.4971], ["S", "2e", 0.2381, 0.25, 0.2286], ["S", "2e", 0.537, 0.25, 0.0894], ["S", "2e", 0.5583, 0.25, 0.5898], ["S", "2e", 0.7511, 0.25, 0.324], ["S", "2e", 0.8313, 0.25, 0.9675]], "relaxed_in": "r²SCAN", "starting_structure": "a measured one from the Crystallography Open Database"}, "values": {"host_band_gap_eV": 0.81, "stable_charges": null, "transition_levels": [{"charges": "+3/-1", "above_valence_band_eV": null, "below_conduction_band_eV": null}], "formation_energy_with_fermi_level_at_valence_band_top_eV": {"+3": null, "+2": null, "+1": null, "0": 2.67, "-1": 2.69}, "formation_energy_with_fermi_level_in_mid_gap_eV": null, "growth_for_these_energies": {"favours_the_defect": "most", "chemical_potentials_from_elements_at_0_K_eV": {"N": -1.03, "S": -1.01}, "in_equilibrium_with": ["the phases into which the crystal would decompose, in its place", "N₂ gas at 1000 K and 1 bar", "solid InS (structure by analogy)"]}}, "ground_state": {"method": "r²SCAN", "program": "our DFT code", "energy_above_hull_meV_per_atom": 23, "magnetic_order": "none"}, "notes_on_the_results": {"notes": ["Charges from +3 to −1 were calculated, in a supercell of 78 atoms whose images lie 10.0 Å apart. There, at one mean-value k-point, away from Γ, VASP relaxed 17 defect structures with PBEsol, and then, with r²SCAN, the best at each charge that the defect held. A relaxation stops, often at its first step in the second functional, once it is predicted to gain under 4 meV more in the first or 8 meV in the second, and that gain is counted. One that runs out of steps may have up to 50 meV left. The size correction (after Kumagai and Oba) uses a static permittivity of 20 to 69 by axis, from our DFT code's perturbation theory with r²SCAN. That functional gives this crystal a direct gap of only 0.46 eV, so the permittivity is a rough one, from a coarse k-mesh that avoids the points of high symmetry. Of three sites it is on the one that is lowest at a charge of −1, by 0.26 and 0.34 eV in PBEsol. Its other charges were started only there, and on another site its levels may differ. Of the seven sites that S has, only three were calculated.", "Aligned by the mean electrostatic potential, HSE06's valence-band top lies 0.22 eV below r²SCAN's, and its conduction-band bottom 0.12 eV above r²SCAN's, whose gap is 0.46 eV with the supercell's settings. Unless it is said below, a deep level stays put while those edges move, so its depth changes by that edge's shift.", "At a charge of −1, it has 4 In at 2.20 to 2.26 Å, where S had 4 In at 2.62 to 2.69 Å. At a charge of +3, it has 4 In at 2.17 to 2.28 Å, where S had 4 In at 2.62 to 2.69 Å, and lies 0.3 Å off the site, and 2 In atoms have moved 1.1 Å off their sites.", "At a charge of +1 it or the atoms near it can rearrange, but the best such structure that was found didn't come out stable: it has 4 In at 2.19 to 2.26 Å, where S had 4 In at 2.62 to 2.69 Å, and lies 0.3 Å off the site, and one In atom has moved 1.2 Å away from the defect's site.", "These energies put the crystal 23 meV per atom above its competing phases of other formulas, which is within the functional's error, so it is taken as level with them, which narrows the chemical potentials' range or fixes them.", "Where this defect's charge is +3 or +2, an atom has left its site, or a carrier lies some way off, so the defect has no clear centre. The size correction's point charge is then put at whichever of several places, among the defect's parts, makes the correction largest. One point charge describes so extended a defect only roughly, so those energies and their levels are less sure.", "With two or more holes, this defect may have a lower structure than the search found, since the atoms around it can then bond or move in more ways than were tried. So the values that this is likeliest to change aren't given, and the others are for the structures that were found.", "The remaining notes are on the crystal's structure and ground state.", "In r²SCAN, a gap as narrow as this crystal's is often half the real one, or less."]}, "run_times": {"this_property": ["Our DFT code, r²SCAN single point (26 atoms, 16 k-points): 12 s on 4 vCPUs (AMD EPYC).", "Our DFT code, r²SCAN single point (26 atoms, 72 k-points): 11 s on 16 vCPUs (AMD EPYC).", "Our DFT code, HSE06 single point with band energies (26 atoms, 30 k-points, bands at 2 k-points): 4.8 min on 32 vCPUs (AMD EPYC).", "Our DFT code, r²SCAN single point with band energies (26 atoms, 42 k-points, bands at 4 k-points): 11 s on 16 vCPUs (AMD EPYC).", "Our DFT code, r²SCAN DFPT permittivity and Born charges with their ground state (26 atoms, 18 k-points): 5.8 min on 16 vCPUs (AMD EPYC).", "Our DFT code, r²SCAN DFPT Γ-point phonons with their ground state (26 atoms, 18 k-points): 45 min on 16 vCPUs (AMD EPYC).", "pydefect, finite-size charge corrections, 22 runs: 2 to 4 s each on 4 vCPUs (AMD EPYC), summing to 63 s.", "Its runs, timed or not, include those on the perfect crystal, and any on an element, but not those behind its hull of competing phases."]}}